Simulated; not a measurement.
{"formula": "LaErS3", "space_group": "Pnma", "property": "band gap", "method": {"name": "HSE06, without phonons or spin–orbit coupling", "program": "our DFT code", "known_error": "In our tests on six semiconductors with 4f electrons in the core, HSE06's gap was narrower than the measured one, mostly an edge of absorption, by 0.35 eV on average and by up to 0.6."}, "notes": ["Real 4f levels can lie within the gap, and absorb light below it.", "The remaining notes are on the crystal's structure and ground state.", "Er is calculated as trivalent, with its 4f electrons held in the core, so their moment and levels are left out. Its PAW file is pslibrary's, regenerated with an added f projector that was set by agreement with VASP."], "values": {"band_gap_eV": 1.62, "gap_type": "direct", "valence_top_at": "Γ", "conduction_bottom_at": "Γ", "least_direct_gap_eV": 1.62}, "measured": ["Measured: band gap 1.6 eV (diffuse reflectance)."], "structure": {"cell": {"a": 16.49, "b": 4.003, "c": 21.485}, "sites": [["La", "4c", 0.158, 0.25, 0.2461], ["La", "4c", 0.1937, 0.25, 0.9205], ["La", "4c", 0.3292, 0.25, 0.087], ["Er", "4c", 0.0654, 0.25, 0.4207], ["Er", "4c", 0.0953, 0.25, 0.7495], ["Er", "4c", 0.4431, 0.25, 0.569], ["S", "4c", 0.0428, 0.25, 0.5523], ["S", "4c", 0.1585, 0.25, 0.0622], ["S", "4c", 0.2086, 0.25, 0.4821], ["S", "4c", 0.2308, 0.25, 0.6785], ["S", "4c", 0.3237, 0.25, 0.315], ["S", "4c", 0.3546, 0.25, 0.8516], ["S", "4c", 0.4411, 0.25, 0.4422], ["S", "4c", 0.4494, 0.25, 0.6928], ["S", "4c", 0.4635, 0.25, 0.1822]], "relaxed_in": "r²SCAN", "starting_structure": "a measured one from the Crystallography Open Database"}, "ground_state": {"method": "r²SCAN", "program": "our DFT code", "energy_above_hull_meV_per_atom": 0, "band_gap_eV": 1.18, "magnetic_order_without_4f_moments": "none"}, "run_times": {"this_property": ["Our DFT code, HSE06 single point with band energies (60 atoms, 4 k-points, bands at 3 k-points): 20 min on 32 vCPUs (Intel Xeon)."]}}